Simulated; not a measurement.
{"formula": "Zn2AlO2N", "space_group": "Cmc2_1", "property": "surface energy and band edges", "of": {"face": "(0 1 0)", "termination": "AlN, with Zn2O2 at 0.13 Å beneath it as cut"}, "method": {"name": "r²SCAN on a slab, with HSE06 for the band edges that are marked so", "program": "dft", "known_error": "In our tests on ten faces, ionisation energies were on average 0.4 eV off in HSE06 and 0.8 in r²SCAN, and up to 1.1 and 1.7 too low (MgO), and seven faces' affinities 0.3 and 0.4 eV off on average, and up to 0.9 and 1.2; the surface energy is untested."}, "notes": ["The band edges are the crystal's own, and leave out the face's states in the gap.", "The cut breaks 8.2 Zn–O (2.02 Å) and 4.1 Al–N (1.84 Å) bonds per nm², for the two new faces together.", "The slab is bare and stoichiometric. A learned potential (PET-OMat) chose its cut and starting positions, from which r²SCAN relaxed it, with its middle held. A reconstruction may have been missed.", "The remaining notes are on the crystal's structure and ground state.", "The gap of an oxide of Zn, Cd, In or tetravalent Sn in r²SCAN is often half the real one."], "structure": {"cell": {"a": 9.463, "b": 5.531, "c": 5.169}, "sites": [["Zn", "8b", 0.1594, 0.1751, 0], ["Al", "4a", 0, 0.3406, 0.4963], ["O", "8b", 0.1551, 0.1761, 0.6045], ["N", "4a", 0, 0.3548, 0.1405]], "relaxed_in": "r²SCAN", "starting_structure": "a calculated one from the Alexandria database", "slab": {"atoms": 72, "thickness_A": 16.6, "surface_cell": {"a": 5.17, "b": 9.46, "gamma": 90.0}}}, "values": {"surface_energy_J_per_m2": 1.53, "ionisation_energy_eV": 6.26, "electron_affinity_eV": 3.96, "ionisation_energy_hse06_eV": 6.88, "electron_affinity_hse06_eV": 3.57, "gap_at_face_eV": 1.69, "filled_surface_states_above_valence_top_eV": 0.6, "tensile_surface_stress_averaged_over_directions_N_per_m": -1.5, "outer_atoms_move_out_from_slab_middle_A": {"Al": -0.31, "N": 0.09}}, "ground_state": {"method": "r²SCAN", "program": "dft", "energy_above_hull_meV_per_atom": 10, "magnetic_order": "none"}, "run_times": {"this_property": ["The learned potential PET-OMat, first guess at the structure, which DFT may not use (12 atoms): 18 s on 4 vCPUs (AMD EPYC).", "The learned potential PET-OMat, screening and relaxations of candidate slabs, 3 runs (at most 128 atoms): from 1.7 min (1 face) to 5.0 min (12 faces) on 16 vCPUs (AMD EPYC), summing to 8.6 min.", "r²SCAN relaxation in a fixed cell (36 atoms, 12 k-points, cell with vacuum, 3 steps): 14 s on 16 vCPUs (Intel Xeon).", "r²SCAN single point (36 atoms, 16 k-points, cell with vacuum): 9 s on 16 vCPUs (AMD EPYC).", "r²SCAN single point (12 atoms, 96 k-points): 10 s on 4 vCPUs (AMD EPYC).", "r²SCAN relaxation in a fixed cell, 5 runs (cell with vacuum): from 35 s (60 atoms, 12 k-points, 3 steps) to 48 s (72 atoms, 8 k-points, 4 steps) on 16 vCPUs (Intel Xeon), summing to 3.5 min.", "r²SCAN single point, 4 runs (cell with vacuum): from 15 s (60 atoms, 16 k-points) to 37 s (72 atoms, 12 k-points) on 16 vCPUs, summing to 1.8 min.", "r²SCAN single point, 6 runs: from 12 s (12 atoms, 108 k-points) to 62 s (48 atoms, 12 k-points, cell with vacuum) on 4 vCPUs (Intel Xeon), summing to 3.4 min.", "r²SCAN single point with band energies, 3 runs (cell with vacuum): from 90 s (72 atoms, 12 k-points, bands at 18 k-points) to 1.8 min (60 atoms, 16 k-points, bands at 28 k-points) on 16 vCPUs (Intel Xeon), summing to 4.8 min.", "r²SCAN single point with band energies, 2 runs (12 atoms, bands at 1 k-point): 10 s (64 k-points) and 12 s (105 k-points) on 4 vCPUs (Intel Xeon).", "HSE06 single point with band energies (12 atoms, 105 k-points, bands at 4 k-points): 28 s on 16 vCPUs (AMD EPYC).", "HSE06 single point, 3 runs (cell with vacuum): from 74 s (36 atoms, 9 k-points) to 2.7 min (48 atoms, 6 k-points) on 16 vCPUs (Intel Xeon), summing to 5.4 min.", "Together these used 6.9 vCPU-hours.", "These runs were for 3 cuts of its faces together."]}}